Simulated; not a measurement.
{"formula": "V2Ni9Sn", "space_group": "P4/mmm", "property": "relaxed structure and formation energy", "method": {"name": "r²SCAN", "program": "dft", "known_error": "On magnetic metals in our tests, it missed measured formation enthalpies by 0.08 eV per atom and volumes by 2% on average. Its competing phases and elements may have used any of our builds. Put on one zero, their energies agreed within 0.13 meV per atom in nine of ten, but about one magnetic run in fifty ended in another state."}, "notes": ["A learned potential took the relaxation's first steps, and DFT finished it. No distortion of lower symmetry was looked for, except any that an order of spins or orbitals brings, so the crystal may be unstable against one.", "The values with spin–orbit coupling rest on a further run, with no atom moved and the spins started along c. All the others leave it out.", "The hull is built from a list of measured and predicted phases of these elements, in the same method. Most of those were relaxed by a learned potential and then loosely by DFT, which in a few left the potential's cell as it was.", "In our tests the cohesive energies of 22 transition metals missed by 0.4 eV per atom on average, and a compound carries its elements' errors in proportion.", "The states at the Fermi level are averaged over about 0.1 eV.", "A label such as Ni1 counts that element's sites, in the structure's order.", "The formation energy is relative to bcc V, ferromagnetic fcc Ni and grey Sn.", "Our list of phases has no other structure of this formula, so none was compared.", "r²SCAN puts grey tin, the reference for Sn, about 0.1 eV per atom too far below white tin, the metal (against the real difference in Mehl et al., arXiv:2010.07168). So a metal's formation energy can be about 0.1 eV too high for each Sn atom, as our fit to measured intermetallics also finds, with a wide scatter. That changes its energy above the hull only where elemental Sn is a competing phase.", "r²SCAN can give a metal moments that are too large, or that the real one lacks, and can choose the wrong order."], "caution": "Some of these results are doubtful; see the notes after them.", "values": {"formation_energy_eV_per_atom": -0.16, "energy_above_hull_meV_per_atom": 34, "cohesive_energy_eV_per_atom": 4.7, "band_gap_eV": 0.0, "states_at_fermi_level_per_eV_per_atom": 0.7, "unenhanced_sommerfeld_coefficient_mJ_per_K2_per_mol_of_atoms": 1.65, "density_g_per_cm3": 9.04, "volume_Å3_per_atom": 11.47, "magnetic_order": "ferromagnetic", "kind_of_order_is_decided_in_this_method": false, "net_moment_μB_per_formula_unit": 1.54, "formation_energy_with_spin_orbit_eV_per_atom": -0.16, "band_gap_with_spin_orbit_eV": 0.0, "states_at_fermi_level_with_spin_orbit_per_eV_per_atom": 0.69, "dimensions_of_bonding": 3, "is_polar": false, "nearest_neighbours_Å": {"V–Ni": 2.44, "Ni–Ni": 2.47, "Ni–Sn": 2.53}, "neighbours": {"V": "12 Ni (4 at 2.44, 4 at 2.51 and 4 at 2.53 Å) [cuboctahedron]", "Ni1": "4 Sn at 2.53 Å and 8 Ni at 2.65 Å [cuboctahedron]", "Ni2": "8 Ni (4 at 2.48 and 4 at 2.53 Å) and 4 V at 2.51 Å [cuboctahedron]", "Ni3": "8 Ni (4 at 2.47 and 4 at 2.48 Å) and 4 V at 2.53 Å [cuboctahedron]", "Ni4": "2 V at 2.44 Å, 8 Ni (2 at 2.47, 4 at 2.53 and 2 at 2.65 Å) and 2 Sn at 2.65 Å [cuboctahedron]", "Sn": "12 Ni (4 at 2.53 and 8 at 2.65 Å) [cuboctahedron]"}, "shortest_distances_of_other_pairs_Å": {"V–V": 3.52, "Sn–Sn": 3.58, "V–Sn": 3.61}, "lowest_mixture_of_other_formulas": [{"formula": "VNi3", "space_group": "I4/mmm", "share_of_atoms": 0.667, "formation_energy_eV_per_atom": -0.223, "structure_is_from": "the Materials Project"}, {"formula": "Ni3Sn2", "space_group": "Pnma", "share_of_atoms": 0.208, "formation_energy_eV_per_atom": -0.215, "structure_is_from": "the Materials Project"}, {"formula": "Ni", "share_of_atoms": 0.125}], "energy_above_that_mixture_meV_per_atom": 34}, "structure": {"cell": {"a": 3.58, "c": 10.734}, "sites": [["V", "2g", 0, 0, 0.3362], ["Ni", "1c", 0.5, 0.5, 0], ["Ni", "2e", 0, 0.5, 0.5], ["Ni", "2h", 0.5, 0.5, 0.3404], ["Ni", "4i", 0, 0.5, 0.1819], ["Sn", "1a", 0, 0, 0]], "relaxed_in": "r²SCAN", "before_relaxation": {"source": "a calculated one from the Alexandria database", "space_group": "P4/mmm", "cell": {"a": 3.622, "c": 10.84}, "sites": [["V", "2g", 0, 0, 0.3359], ["Ni", "1c", 0.5, 0.5, 0], ["Ni", "2e", 0, 0.5, 0.5], ["Ni", "2h", 0.5, 0.5, 0.3407], ["Ni", "4i", 0, 0.5, 0.1827], ["Sn", "1a", 0, 0, 0]]}}, "notes_on_the_results": {"notes": ["The magnetic order is undecided, since the lowest states are too close to rank with confidence."]}, "run_times": {"relaxation_and_ground_state": ["The learned potential PET-OMat, first guess at the structure, which DFT may not use (12 atoms): 14 s on 4 vCPUs (AMD EPYC).", "r²SCAN single point, 6 runs (12 atoms): from 13 s (324 k-points, spin-polarised, light settings) to 30 s (100 k-points, spin-polarised) on 4 vCPUs, summing to 2.1 min.", "r²SCAN single point, 13 runs (spin-polarised): from 12 s (12 atoms, 600 k-points) to 2.5 min (24 atoms, 192 k-points, light settings) on 16 vCPUs, summing to 11 min.", "r²SCAN relaxation (12 atoms, 288 k-points, spin-polarised, 5 steps): 32 s on 16 vCPUs (Intel Xeon).", "r²SCAN single point with band energies (12 atoms, 800 k-points, bands at 170 k-points, spin-polarised): 31 s on 16 vCPUs (Intel Xeon).", "r²SCAN single point with density of states (12 atoms, 128 k-points, 1,024-point k-mesh for the density of states, spin-polarised): 24 s on 16 vCPUs (Intel Xeon).", "r²SCAN+SOC single point with density of states (12 atoms, 128 k-points, 1,024-point k-mesh for the density of states): 37 s on 16 vCPUs (AMD EPYC).", "Together these used 3.6 vCPU-hours."]}}